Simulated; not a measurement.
{"formula": "VPt", "space_group": "Pmma", "property": "lattice thermal conductivity", "of": {"temperature_K": 300}, "method": {"name": "the phonons' Boltzmann equation with three-phonon, four-phonon and isotope scattering but none by electrons or spins, and wave-like tunnelling between branches, on forces from r²SCAN", "program": "The DFT code, phono3py 4.13 and FourPhonon 1.3, with our own scripts for the force constants", "known_error": "In our test on six metals, against the lattice's part in published calculations that have the electrons' scattering, three came within 15% and three were about 2 to 4 times too high, and four carbides and nitrides that we checked for their high values were 4 to 9 times too high."}, "notes": ["The conductivity is a mean over directions, for the perfect lattice as it is at 0 K, whether or not that survives to this temperature.", "The force constants were fitted to the forces in 90 randomly displaced supercells, without the long-range forces of Born charges, which need a gap.", "The forces are those of its antiferromagnetic order at 0 K. Heat that the spins carry is left out, and so is their scattering of phonons.", "In r²SCAN the crystal has no gap, or one of under 0.1 eV. Heat that electrons carry, which is most of a good metal's, is left out, and so is their scattering of phonons. In our test, InAs, InSb and black phosphorus, whose calculated gaps are under 0.1 eV, came within 13% of their measured conductivities. Cu, TiC and θ-TaN came within 15% of the lattice's part in published calculations that have that scattering, but W was 4 times as high. Al was about 2 to 3.5 times as high as published even without it.", "The strongest bonds set the cubic forces' share, which says little of a loosely held atom.", "The carriers' medians are weighted by the heat that each mode carries, and that of the free path needn't be the product of the other two. These medians follow whichever modes still carry the heat, so more scattering can raise them.", "The carriers' speed along a direction is only its part that way, and the figures that name no direction are of the mean.", "Branches are counted from the lowest at each wavevector.", "The phonons' mesh has 3,887 wavevectors, and a listed mode's share of the heat is that of all its equivalent wavevectors together. The modes nearest Γ also stand for the longer waves that the mesh misses, so their shares, and those of the lowest frequencies, depend on the mesh.", "The grains' walls are taken to scatter every phonon.", "The heat capacity and the diffusivity too are the vibrations' alone.", "The supercells' electrons are smeared by 0.2 eV, which weakens any anomaly that comes from the Fermi surface.", "Wavevectors q are in the reciprocal axes of the conventional cell.", "The values leave out spin–orbit coupling.", "The remaining notes are on the crystal's structure and ground state.", "r²SCAN can give a metal moments that are too large, or that the real one lacks, and can choose the wrong order."], "caution": "Some of these results are doubtful; see the notes after them.", "values": {"conductivity_W_per_m_K": 17, "conductivity_by_axis_W_per_m_K": {"a": 12, "b": 28, "c": 10}, "isotopically_pure_conductivity_W_per_m_K": 17, "conductivity_in_100_nm_grains_W_per_m_K": 10, "lattice_thermal_diffusivity_mm2_per_s": 6.2, "isochoric_heat_capacity_MJ_per_m3_K": 2.71, "heat_carriers": {"median_free_path_nm": 39, "median_speed_km_per_s": 2.5, "median_lifetime_ps": 16, "percent_of_heat_capacity_that_carries_half_the_heat": 2.7}, "heat_carriers_along_the_best_direction": {"median_speed_km_per_s": 2.1, "median_lifetime_ps": 13, "percent_of_heat_capacity_that_carries_half_the_heat": 3.7}, "heat_carriers_along_the_worst_direction": {"median_speed_km_per_s": 1.9, "median_lifetime_ps": 27, "percent_of_heat_capacity_that_carries_half_the_heat": 0.29}, "frequency_below_which_heat_is_carried_cm-1": {"50%": 82, "90%": 177}, "percent_of_heat_by_frequency_cm-1": {"0 to 25": 7, "25 to 50": 22, "50 to 75": 16, "75 to 100": 16, "100 to 125": 12, "125 to 150": 10, "150 to 175": 7, "175 to 200": 4, "200 to 225": 4, "over 225": 2}, "percent_of_heat_by_branch": {"1": 17, "2": 20, "3": 29, "4": 8, "5": 8, "6": 8, "7 to 12": 9}, "modes_that_carry_the_most_heat": [{"branch": 3, "at": "q = (0, 0, 1/13)", "equivalent_wavevectors": 2, "frequency_cm-1": 28, "speed_km_per_s": 5.1, "lifetime_ps": 210, "percent_of_heat": 2.3}, {"branch": 3, "at": "q = (1/13, 0, 0)", "equivalent_wavevectors": 2, "frequency_cm-1": 31, "speed_km_per_s": 5.2, "lifetime_ps": 150, "percent_of_heat": 1.9}, {"branch": 3, "at": "q = (1/13, 0, 1/13)", "equivalent_wavevectors": 4, "frequency_cm-1": 40, "speed_km_per_s": 4.8, "lifetime_ps": 87, "percent_of_heat": 1.5}, {"branch": 3, "at": "q = (1/13, 1/23, 1/13)", "equivalent_wavevectors": 8, "frequency_cm-1": 46, "speed_km_per_s": 4.5, "lifetime_ps": 53, "percent_of_heat": 1.4}, {"branch": 3, "at": "q = (0, 1/23, 0)", "equivalent_wavevectors": 2, "frequency_cm-1": 30, "speed_km_per_s": 5.6, "lifetime_ps": 110, "percent_of_heat": 1.4}, {"branch": 2, "at": "q = (1/13, 0, 1/13)", "equivalent_wavevectors": 4, "frequency_cm-1": 24, "speed_km_per_s": 2.9, "lifetime_ps": 190, "percent_of_heat": 1.2}, {"branch": 2, "at": "q = (1/13, 1/23, 1/13)", "equivalent_wavevectors": 8, "frequency_cm-1": 31, "speed_km_per_s": 3.3, "lifetime_ps": 69, "percent_of_heat": 1.0}, {"branch": 3, "at": "q = (0, 1/23, 1/13)", "equivalent_wavevectors": 4, "frequency_cm-1": 38, "speed_km_per_s": 4.9, "lifetime_ps": 54, "percent_of_heat": 0.9}], "heat_capacity_weighted_anharmonic_linewidth_percent_of_frequency": 0.62, "cubic_forces_at_classical_thermal_displacements_percent_of_harmonic": 14, "four_phonon_percent_of_heat_carrying_phonons_scattering": 6, "tunnelling_percent_of_conductivity": 0}, "structure": {"cell": {"a": 4.455, "b": 2.699, "c": 4.77}, "sites": [["V", "2e", 0.25, 0, 0.1724], ["Pt", "2f", 0.25, 0.5, 0.6766]], "relaxed_in": "r²SCAN", "starting_structure": "a calculated one from the Materials Project"}, "ground_state": {"method": "r²SCAN", "program": "dft", "energy_above_hull_meV_per_atom": 0, "magnetic_order": "antiferromagnetic"}, "notes_on_the_results": {"notes": ["Its phonons live so long that scattering by electrons, which is left out, may well dominate. So the conductivity may be several times too high, and fall too fast with temperature.", "The conductivity would be 8% higher without four-phonon scattering, and 5% lower in the relaxation-time approximation.", "Our own correction for the longest sound waves, which phono3py's mesh samples poorly, gives 8% of the conductivity.", "A separate calculation of its harmonic spectrum, by frozen waves, found no imaginary mode at its own wavevectors."]}, "run_times": {"this_property": ["Drawing of randomly displaced supercells: 2 s on 4 vCPUs (Intel Xeon).", "r²SCAN single point, 94 runs (spin-polarised): from 71 s (24 atoms, 60 k-points) to 15 min (40 atoms, 45 k-points) on 16 vCPUs, summing to 5.8 h.", "phono3py and FourPhonon, phonon Boltzmann transport with three-phonon scattering and randomly sampled four-phonon processes, after a fit of force constants to given forces (4 atoms, 3,887 three-phonon q-points): 8.2 min on 16 vCPUs (AMD EPYC).", "Together these used 94 vCPU-hours."]}}